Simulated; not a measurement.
{"formula": "Rb2EuCdBi2", "space_group": "P-4m2", "property": "magnetic ground state among collinear orders", "method": {"name": "r²SCAN+rVV10", "program": "dft", "known_error": "On compounds whose moments are Eu's in our tests, it told rightly whether a magnet has a net moment or is an antiferromagnet in 40 of 65, gave a net moment to 25 of the 51 antiferromagnets, and gave moments to all 6 that have no magnetic order. Its competing phases and elements may have used any of our builds. Put on one zero, their energies agreed within 0.13 meV per atom in nine of ten, but about one magnetic run in fifty ended in another state."}, "notes": ["The moments are spins alone, and a site's is that within a sphere whose radius is about 0.4 of its atom's shortest bond.", "The values with spin–orbit coupling rest on a further run, with no atom moved and the spins started along c. All the others leave it out.", "r²SCAN can make the volume of a compound of divalent Eu 5% too small.", "r²SCAN puts europium's filled 4f states too high, so the real gap may be much wider than r²SCAN's.", "With spin–orbit coupling a gap in r²SCAN+rVV10 is usually too narrow, so it needn't be nearer the real one than the gap without."], "caution": "Some of these results are doubtful; see the notes after them.", "values": {"magnetic_order": "antiferromagnetic", "kind_of_order_is_decided_in_this_method": true, "net_moment_μB_per_formula_unit": 0.0, "site_moments_μB": {"Eu": [6.87, -6.87]}, "with_spin_orbit": {"sizes_of_spin_moments_μB": {"Eu": 6.84}}, "without_it_on_the_same_k_points": {"sizes_of_spin_moments_μB": {"Eu": 6.87}}, "list_of_orders": [{"order": "the ground state's order (spins opposed in all of the Eu–Eu pairs at 5.16 Å and all at 8.78 Å)", "energy_meV_per_magnetic_atom": -7.6}, {"order": "spins opposed in all of the Eu–Eu pairs at 5.16 Å and none at 8.78 Å", "energy_meV_per_magnetic_atom": -7.3}, {"order": "spins opposed in half of the Eu–Eu pairs at 5.16 Å and none at 8.78 Å", "energy_meV_per_magnetic_atom": -2.9}, {"order": "spins opposed in half of the Eu–Eu pairs at 5.16 Å and all at 8.78 Å", "energy_meV_per_magnetic_atom": -2.9}, {"order": "parallel spins", "energy_meV_per_magnetic_atom": 0}]}, "structure": {"cell": {"a": 5.167, "c": 8.774}, "sites": [["Rb", "2g", 0, 0.5, 0.353], ["Eu", "1a", 0, 0, 0], ["Cd", "1b", 0.5, 0.5, 0], ["Bi", "2g", 0, 0.5, 0.7893]], "relaxed_in": "r²SCAN+rVV10", "starting_structure": "a calculated one from the Open Quantum Materials Database"}, "ground_state": {"method": "r²SCAN+rVV10", "program": "dft", "energy_above_hull_meV_per_atom": 0}, "notes_on_the_results": {"notes": ["By their coarse meshes of k-points, the list's energies can be several meV off.", "Spins are opposed in all of the Eu–Eu pairs at 5.17 Å and in none at 7.31 Å. The spins form alternating (111) layers, 3.4 Å apart.", "This is the lowest state found from six collinear starts. The list's distances and energies, per Eu, are from rougher runs with fewer k-points, on the structure relaxed from parallel spins. With the two compared states relaxed and with the full k-points, this state lies 9.2 meV per Eu below parallel spins. The list leaves out further states, from +0.1 up."]}}